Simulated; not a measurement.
{"formula": "Ru3Al2Si3", "space_group": "P-1", "property": "point defect", "of": {"defect": "N on Si's site", "site": ["Si", "2i", 0.2657, 0.0253, 0.5227]}, "method": {"name": "r²SCAN supercell at one k-point, searched from several starting structures in PBEsol, corrected for its size, and set against HSE06's band edges", "program": "VASP 6.6.1, with our DFT code for the band edges and the permittivity, and pydefect 0.10.1 for the correction"}, "notes": ["Charges from +1 to −3 were calculated, in a supercell of 80 atoms whose images lie 10.5 Å apart. There, at one mean-value k-point, away from Γ, VASP relaxed 22 defect structures with PBEsol, and then, with r²SCAN, the best at each charge that the defect held. A relaxation stops, often at its first step in the second functional, once it is predicted to gain under 4 meV more in the first or 8 meV in the second, and that gain is counted. One that runs out of steps may have up to 50 meV left. The size correction (after Kumagai and Oba) uses a static permittivity of 35 to 43 by axis, from our DFT code's perturbation theory with r²SCAN. That functional gives this crystal a direct gap of only 0.19 eV, so the permittivity is a rough one, from a coarse k-mesh that avoids the points of high symmetry. Of three sites it is on the one that is lowest at a charge of +1, by 0.00 and 0.24 eV in PBEsol. Its other charges were started only there, and on another site its levels may differ.", "N₂ is taken as no richer than at 1000 K and 1 bar, and all else is at 0 K.", "Only the nearest neighbours are listed, so longer bonds may be left out.", "The remaining notes are on the crystal's structure and ground state.", "In an intermetallic compound, boride, carbide or silicide of a transition metal, the gap in r²SCAN can be too wide as well as too narrow."], "caution": "Some of these results are doubtful; see the notes after them.", "values": {"host_band_gap_eV": 0.6, "stable_charges": [-2, -3], "further_charges_may_be_stable": true, "transition_levels": [{"charges": "-2/-3", "above_valence_band_eV": null, "below_conduction_band_eV": null}], "formation_energy_with_fermi_level_at_valence_band_top_eV": {"-2": null, "-3": 5.44}, "formation_energy_with_fermi_level_in_mid_gap_eV": 4.54, "growth_for_these_energies": {"favours_the_defect": "most", "chemical_potentials_from_elements_at_0_K_eV": {"N": -2.55, "Si": -0.46}, "in_equilibrium_with": ["solid AlN from the Materials Project", "solid Ru₄AlSi₃ from our own calculations", "solid Ru₂AlSi from OQMD"]}}, "structure": {"cell": {"a": 4.756, "b": 6.635, "c": 7.817, "alpha": 102.7, "beta": 106.35, "gamma": 100.59}, "sites": [["Ru", "2i", 0.0399, 0.2886, 0.4217], ["Ru", "2i", 0.1372, 0.32, 0.0571], ["Ru", "2i", 0.3683, 0.0269, 0.2343], ["Al", "2i", 0.048, 0.643, 0.2681], ["Al", "2i", 0.4219, 0.6749, 0.0592], ["Si", "2i", 0.1891, 0.9771, 0.8884], ["Si", "2i", 0.2657, 0.0253, 0.5227], ["Si", "2i", 0.4589, 0.5848, 0.6484]], "relaxed_in": "r²SCAN", "starting_structure": "a guess, made by putting other elements into another crystal's structure, and relaxing or resizing it with learned potentials"}, "ground_state": {"method": "r²SCAN", "program": "our DFT code", "energy_above_hull_meV_per_atom": 0, "magnetic_order": "none"}, "notes_on_the_results": {"notes": ["Aligned by the mean electrostatic potential, HSE06's valence-band top lies 0.27 eV below r²SCAN's, and its conduction-band bottom 0.13 eV above r²SCAN's, whose gap is 0.21 eV with the supercell's settings. Unless it is said below, a deep level stays put while those edges move, so its depth changes by that edge's shift.", "The level (−2/−3) isn't settled: at a charge of −2, its hole might trap itself in so polar a crystal, and no distortion that would trap it was calculated. It isn't known whether the defect can turn positive. At a charge of −3 the hole has a wide orbital made of the band's own states, so that hole's energy is counted from the valence-band top, and moves with it from r²SCAN to HSE06.", "At a charge of −3, it has 1 Si at 1.73 Å, 2 Al at 1.95 to 2.02 Å and 1 Ru at 2.02 Å, where Si had 4 Ru at 2.33 to 2.51 Å, 2 Si at 2.41 Å and 1 Al at 2.67 Å (of which 3 Ru are now 3.09 to 3.78 Å away, 1 Al is now 3.67 Å away and 1 Si is now 3.51 Å away), and lies 1.6 Å off the site.", "At a charge of −1 it or the atoms near it can rearrange, but the best such structure that was found misses being stable by 0.05 eV where it comes nearest: it has 1 Al at 2.00 Å, 1 Si at 2.03 Å and 3 Ru at 2.20 to 2.37 Å, where Si had 4 Ru at 2.33 to 2.51 Å, 2 Si at 2.41 Å and 1 Al at 2.67 Å (of which 1 Ru is now 3.77 Å away, 1 Al is now 3.39 Å away and 1 Si is now 3.13 Å away), and lies 1.2 Å off the site.", "This method has missed carriers that trap themselves on low-spin Co in its oxides, so it may miss one on Ru here, and a level near a band edge may in truth be deeper. Not every starting structure settled in the search for a distortion that traps a hole at a charge of −1, so a lower state at a charge of 0 may have been missed.", "These further numbers aren't settled. By r²SCAN's own states, at +1, 0, −1 and −3, (0/−1) lies 0.73 eV inside the valence band. A carrier in a wide orbital is counted from its band edge there, and moves with it from r²SCAN to HSE06. The energy of so spread a hole depends on the cell. At its one k-point, the perfect crystal's highest filled level lies 0.45 eV below the valence-band top. With a calculated band mass of 0.22 free-electron masses, a hydrogen-like model would bind the hole at a charge of −2 by roughly 0.017 eV.", "Whether a charge more positive than −2 is stable isn't known, since that turns on an energy that this method can't give.", "These numbers aren't settled, and are only for information. With the Fermi level at the valence-band top, the formation energy came out at 6.56 eV at a charge of +1, 5.42 eV or less at 0, 5.42 eV or less at −1 and 5.42 eV or less at −2. A bound isn't a run's energy, but that of the next charge with a weakly bound carrier added."], "on_the_method": {"known_error": "Twenty donors' levels were 0.15 eV from measured ones on average, but the seven deeper than 0.1 eV were 0.4 off and the worst 1.4; formation energies were 0.5 eV off for Schottky and Frenkel pairs, nearly all in halides, and a like calculation of neutral oxygen vacancies was 0.8 eV off."}}, "run_times": {"this_property": ["Our DFT code, r²SCAN single point (16 atoms, 45 k-points): 10 s on 4 vCPUs (AMD EPYC).", "Our DFT code, HSE06 single point with band energies, 2 runs (16 atoms, 72 k-points): 4.1 min (bands at 5 k-points) and 4.9 min (bands at 7 k-points) on 16 vCPUs (AMD EPYC).", "Our DFT code, r²SCAN single point with band energies (16 atoms, 96 k-points, bands at 4 k-points): 7 s on 16 vCPUs (AMD EPYC).", "Our DFT code, r²SCAN DFPT permittivity and Born charges with their ground state (16 atoms, 45 k-points): 2.4 min on 16 vCPUs (AMD EPYC).", "Our DFT code, r²SCAN DFPT Γ-point phonons with their ground state (16 atoms, 45 k-points): 44 s on 16 vCPUs (AMD EPYC).", "pydefect, finite-size charge corrections, 22 runs: 2 to 3 s each on 4 vCPUs (AMD EPYC), summing to 58 s.", "Its runs, timed or not, include those on the perfect crystal, and any on an element, but not those behind its hull of competing phases."]}}